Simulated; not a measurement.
{"step": "SiH3Cl* → SiH3* + Cl*", "covered_by": "Cl*, 10 in the cell, or 8.1 a nm²", "face": "tetragonal MoSi₂(112)", "about": "Part of a network of reactions for the thermal atomic layer deposition of MoSi2 on itself. The slab was cut from the crystal at rev-vdW-DF2's lattice (a = 3.215, c = 7.867 Å), and is 8.3 Å thick, with its lowest 57% of atoms held and Si outermost. In rev-vdW-DF2 it had the lowest surface energy of 19 endings of 9 low-index faces that aren't polar, each in its smallest cell, at chemical potentials midway between those of the film's equilibria with its two neighbouring solids. In rev-vdW-DF2's tests of this slab with Cl, CO and an adatom, a finer k-mesh than the energies' moved an energy of adsorption by up to 0.02 eV (1.8%), a wider cell (where the site was the same) by 0.03 eV (2.3%), and more held layers by 0.09 eV (7.4%), where the percentages are of those energies' mean size. Its outer atoms shift off their symmetric places, in patterns that lie within 0.02 eV a cell of one another. The film is taken to be this form of the crystal, though it may grow in another, or be amorphous.", "method": "Plane-wave PAW DFT in our DFT code. rev-vdW-DF2 made the structures and vibrations, from starts that learned potentials proposed, and r²SCAN+rVV10, optB88-vdW and RPBE are single points on those structures. optB88-vdW is close kin to rev-vdW-DF2, so their agreement shows little. RPBE has no dispersion, so it binds large fragments too weakly, to the slab and to each other. A star marks what is adsorbed. Energies are electronic, with no zero-point energy unless they say so. PET-MAD ran with D3 dispersion. The slab is Mo24Si60, with its lowest 48 atoms held, in a cell of 1.24 nm² by 25 Å, with a dipole correction. Its k-mesh is 2×2 shifted for structures and 3×3 for energies, which are extrapolated from a Gaussian smearing of 0.2 eV. Each energy had a search for lower electronic states. rev-vdW-DF2's also tested for a magnet, and the other methods have spin only where it found one. In a bond or a structure the slab's atoms are marked (s) and the layer's (l), and z is from the slab's highest atom under the layer alone. Atoms count as bonded within 1.22 times the sum of their covalent radii plus 0.1 Å, and hollows of different stacking aren't told apart. Wavenumbers are with the slab held still, so by the reduced mass the stretch of a bond to one of its atoms is too low, by up to about half where that atom is much the lighter. The layer is held still too, so the stretch of a heavy atom's bond to one of its light atoms can be several times too low. The layer's copies are spectators, and whatever the equation names is added to them. Every structure has that same count, which stay whole on the slab but are arranged anew, and its energy is taken against the layer alone, as its own search arranged it, which needn't be the lowest way. What is added can squeeze the spectators into the rest of a small cell, which can cost more than on a wide face at this coverage. Only a metal atom that is added, bare or in a complex, may bond to spectators, and not if one of its ligands is their like. Any other bond to one counts as another species, and so as another step. Whether such a layer would form, or last at a process's temperature, isn't tested here. Each reactant and product is at its lowest found, in a cell of its own with the whole layer. But SiH3Cl* was sought by landing the free molecule, so a lower form may lie behind a barrier. A path may pass through such a form, and the values still count from the given one.", "the_layer_alone_in_rev-vdW-DF2": {"copies_by_their_bonds": {"Cl to 1 Si": 7, "Cl to 1 Mo and 1 Si": 3}, "it_rebuilds_the_face": "It moves atoms of the slab by up to about 1.3 Å."}, "search": "The learned potential PET-MAD began 18 scans and 40 guesses with the bonds half made, tried tops in 112 further arrangements of the spectators, and refined the lowest. DFT tried 2 of its lowest paths, and a lower one may exist. Moves between sites, of the spectators too, are taken to be faster than the step.", "known_errors": ["Against 15 barriers of small molecules on Ru, Rh, Ir and NiAl, derived from measurements (three are those of functionals that match molecular beams, one of them RPBE), the mean absolute error was 0.41 eV (46% of the mean size) in rev-vdW-DF2, 0.50 (55%) in r²SCAN+rVV10, 0.35 (39%) in optB88-vdW and 0.16 (18%) in RPBE. On average rev-vdW-DF2 put the 7 from the gas 0.56 eV (77%) too low, the 5 splittings on the surface 0.29 eV (31%) too low and the 3 recombinations 0.28 eV (22%) too high. In rev-vdW-DF2, 29 differences between them of over 0.2 eV (0.87 on average) were 58% off, and 86% had the right sign. So rev-vdW-DF2 missed our pass mark (0.2 eV and 25%, with differences under 50% off and 85% right in sign). RPBE met it. Trends between faces are barely tested. No measured case had a halogen, a precursor or a large ligand, or was on Mo or a silicide.", "That check is of clean faces. Among spectators only two values were checked, water's binding among O on Ru and CO's barrier to burning among O on Rh (with 0.44 of a layer, against the measured 0.5), and the mean absolute error was 0.18 eV (20% of the mean size) in rev-vdW-DF2, 0.33 (37%) in r²SCAN+rVV10, 0.18 (21%) in optB88-vdW and 0.27 (30%) in RPBE. These are too few for a pass.", "A lower arrangement may exist. A fragment that is no step's reactant has seldom had such a start.", "Of 161 random states and tops on covered faces, a search twice as long from another seed found one lower by over 0.1 eV for 29 (18%), by 1.12 eV at most, and only a higher one for 25. It found one for 1 of the 2 that had none.", "In 14 random cases with no spin in the narrower cells, VASP's r²SCAN+rVV10 gave the saddles' heights over their two ends within 0.008 eV of this program's on average (1.0% of their mean size), and 0.04 eV at worst."], "outcome": "The top is a saddle that was converged on DFT's forces, with a negative curvature along its mode. DFT relaxations from its two sides gave the structures before and after it. Those could stop at 0.05 eV/Å, so either may be a shelf and no true minimum.", "top_above_the_reactants_eV": {"covered": {"rev-vdW-DF2": 2.41, "r²SCAN+rVV10": 2.62, "optB88-vdW": 2.51, "RPBE": 3.22, "range": "0.81 eV, 30% of their mean size (0.21 eV without RPBE)"}, "clean": {"rev-vdW-DF2": 0.34, "r²SCAN+rVV10": 0.41, "optB88-vdW": 0.41, "RPBE": 0.52}}, "top_above_the_free_molecule_eV": {"covered": {"rev-vdW-DF2": 2.07, "r²SCAN+rVV10": 2.27, "optB88-vdW": 2.06, "RPBE": 3.49, "range": "1.43 eV, 58% of their mean size (0.21 eV without RPBE)", "signs": "agree"}, "clean": {"rev-vdW-DF2": 0.0, "r²SCAN+rVV10": 0.06, "optB88-vdW": 0.01, "RPBE": 0.66}}, "top_above_the_products_eV": {"covered": {"rev-vdW-DF2": 1.38, "r²SCAN+rVV10": 1.56, "optB88-vdW": 1.28, "RPBE": 1.37, "range": "0.28 eV, 20% of their mean size (0.28 eV without RPBE)"}, "clean": {"rev-vdW-DF2": 1.53, "r²SCAN+rVV10": 1.73, "optB88-vdW": 1.6, "RPBE": 1.74}}, "reaction_energy_eV": {"covered": {"rev-vdW-DF2": 1.03, "r²SCAN+rVV10": 1.06, "optB88-vdW": 1.23, "RPBE": 1.85, "range": "0.82 eV, 63% of their mean size (0.20 eV without RPBE)", "signs": "agree"}, "clean": {"rev-vdW-DF2": -1.19, "r²SCAN+rVV10": -1.32, "optB88-vdW": -1.19, "RPBE": -1.22}}, "rise_of_the_top_from_the_clean_face_eV": {"rev-vdW-DF2": 2.07, "r²SCAN+rVV10": 2.21, "optB88-vdW": 2.05, "RPBE": 2.83, "range": "0.78 eV, 34% of their mean size (0.16 eV without RPBE)", "signs": "agree"}, "rates": {"about": "By transition-state theory, at kT/h over the highest in free energy of the top and the two sides, with no tunnelling, diffusion or count of equivalent paths. Where two fragments meet, a constant is per site, and is to be multiplied by both coverages. The adsorbate's atoms vibrate harmonically on a rigid slab, with imaginary modes and those under 50 cm⁻¹ raised to that, which understates the entropy of what is loosely bound. They leave out the layer's own vibrations and the entropy of its arrangements.", "°C": [200, 300, 400], "forward": {"rev-vdW-DF2_zero_point_change_to_the_top_eV": -0.03, "rev-vdW-DF2_prefactor_over_the_top_at_300_°C_per_s": "3.3e+11", "log10_rate_constant_per_s": {"rev-vdW-DF2": [-13.9, -9.5, -6.3], "r²SCAN+rVV10": [-16.2, -11.3, -7.9], "optB88-vdW": [-14.9, -10.3, -7.0], "RPBE": [-22.5, -16.6, -12.4], "range": [8.6, 7.1, 6.1], "range_without_RPBE": [2.3, 1.8, 1.6]}}, "backward": {"rev-vdW-DF2_zero_point_change_to_the_top_eV": -0.01, "rev-vdW-DF2_prefactor_over_the_top_at_300_°C_per_s": "2.3e+13", "log10_rate_constant_per_s": {"rev-vdW-DF2": [-1.3, 1.3, 3.1], "r²SCAN+rVV10": [-3.2, -0.3, 1.8], "optB88-vdW": [-0.2, 2.2, 3.9], "RPBE": [-1.2, 1.4, 3.2], "range": [3.0, 2.5, 2.1], "range_without_RPBE": [3.0, 2.5, 2.1]}}, "from_the_gas": {"about": "Of an ideal gas that is trapped at every collision, and then either leaves or takes this step, on 15 sites a nm². It assumes a free way to where the path begins, which may be a ready hole in the layer, so the real chance may be orders of magnitude lower.", "collisions_per_site_and_s_at_10_Pa": [9900.0, 9000.0, 8300.0], "log10_chance_per_collision_if_the_way_in_is_free": {"rev-vdW-DF2": [-26.4, -22.4, -19.5], "r²SCAN+rVV10": [-28.6, -24.2, -21.0], "optB88-vdW": [-26.3, -22.3, -19.4], "RPBE": [-41.6, -34.9, -30.2], "range": [15.3, 12.6, 10.8], "range_without_RPBE": [2.3, 1.9, 1.6]}}}, "in_rev-vdW-DF2": {"apart": {"SiH3Cl*": "it lies clear of the slab", "Cl*": "Cl to 1 Si", "SiH3*": "Si to 1 Mo and 1 Si; H to 1 Si"}, "along_the_path": {"before": {"eV_against_the_top_on_the_structures_mesh": -2.42, "parting_Si1–Cl5_Å": 2.07, "bonded": "it lies clear of the slab"}, "top": {"eV_against_the_top_on_the_structures_mesh": 0.0, "parting_Si1–Cl5_Å": 2.54, "bonded": "Si to 1 Si; Cl to 1 Si"}, "after": {"eV_against_the_top_on_the_structures_mesh": -0.51, "parting_Si1–Cl5_Å": 3.29, "bonded": "Si to 1 Si; Cl to 1 Si"}}, "at_the_top": {"bonds_to_the_slab_Å": {"Si1–Si(s)": [2.85], "Cl5–Si(s)": [2.29]}, "own_bonds_Å": {"Si1–H2": 1.49, "Si1–H3": 1.48, "Si1–H4": 1.48, "Si1–Cl5": 2.54}, "bader_charge_e": -0.19, "bader_charges_e": {"Si1": 2.31, "H2": -0.61, "H3": -0.62, "H4": -0.62, "Cl5": -0.65}, "work_function_eV": {"the_layer_alone": 5.7, "with_it": 5.4}, "wavenumbers_cm-1": "211i 103 128 138 147 203 252 511 574 781 911 951 2119 2206 2236", "to_the_nearest_spectators_Å": ["H2–Cl(l) 2.40", "Cl5–Cl(l) 3.11", "Cl5–Cl(l) 3.27"], "structure_Å": "Si1 0.00 0.00 1.61; H2 1.14 0.90 1.27; H3 0.51 -1.26 2.20; H4 -0.96 0.76 2.44; Cl5 -2.08 -1.41 1.23; Si(s) 0.45 -0.16 -1.20; Si(s) -2.68 -1.62 -0.97; Cl(l) 2.98 2.44 1.18; Cl(l) -3.06 1.40 0.33; Cl(l) -3.84 -4.17 1.33"}}, "notes": ["In RPBE the reactant lies above the free molecule at this structure, so barriers and rates from that state mean little there."], "notes_on_the_results": {"doubts": ["SiH3Cl*, with the layer, moves an atom of the slab by about 1.36 Å, so it doesn't simply lie on the face as that was cut.", "Cl*, with the layer, moves an atom of the slab by about 1.34 Å, so it doesn't simply lie on the face as that was cut.", "SiH3*, with the layer, moves an atom of the slab by about 1.77 Å, so it doesn't simply lie on the face as that was cut.", "The top, with the layer, moves an atom of the slab by about 1.39 Å, so it doesn't simply lie on the face as that was cut."]}, "run_times": ["a search for a fragment's layers with the learned potential PET-MAD (102 atoms): 1,778 s on 16 vCPUs (AMD EPYC).", "anneals by molecular dynamics, and relaxations with a learned potential, and not DFT (94 atoms): 93 s on one shared H100.", "relaxations with a learned potential, and not DFT (94 atoms): 1 s on one shared H100.", "rev-vdW-DF2 relaxation of a slab in our DFT code, 5 runs (94 atoms): 45 to 108 s each on 16 vCPUs (AMD EPYC).", "rev-vdW-DF2 single point on a slab in our DFT code, with a search for lower electronic states, 3 runs (94 to 99 atoms): 82 to 321 s each on 16 vCPUs (AMD EPYC, Intel Xeon).", "a search for a fragment's poses with the learned potential PET-MAD (89 atoms): 198 s on 16 vCPUs (AMD EPYC).", "a search for a step's saddles with the learned potential PET-MAD, 2 runs (89 to 99 atoms): 928 to 1,841 s each on 16 vCPUs (AMD EPYC).", "a search for a fragment's poses among spectators with the learned potential PET-MAD (99 atoms): 1,065 s on 16 vCPUs (Intel Xeon).", "rev-vdW-DF2 search for a saddle and its ends in our DFT code, with the learned potential PET-MAD choosing the steps (99 atoms): 1,954 s on 16 vCPUs (Intel Xeon).", "r²SCAN+rVV10 single point on a slab in our DFT code, with a search for lower electronic states, 2 runs (94 to 99 atoms): 91 to 166 s each on 16 vCPUs (AMD EPYC, Intel Xeon).", "optB88-vdW single point on a slab in our DFT code, with a search for lower electronic states, 2 runs (94 to 99 atoms): 31 to 32 s each on 16 vCPUs (AMD EPYC).", "RPBE single point on a slab in our DFT code, with a search for lower electronic states, 2 runs (94 to 99 atoms): 25 to 29 s each on 16 vCPUs (AMD EPYC).", "rev-vdW-DF2 force constants of an adsorbate by finite differences in our DFT code (99 atoms): 705 s on 16 vCPUs (Intel Xeon)."]}